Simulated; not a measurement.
{"formula": "Na3Ag2Sn4", "space_group": "C2/m", "property": "orbital make-up of the electronic states", "method": {"name": "r²SCAN, with Löwdin's projections of the states", "program": "our DFT code", "known_error": "In our tests on 61 crystals, our DFT code and VASP agreed within 0.05 eV on a centre and 1 point on a share nine times in ten, but another choice of orbitals often changes a share by 10 to 60% of itself, and typically moves a centre by 0.1 eV, or by 0.3 for an early metal's d and 0.7 for a metal's p."}, "notes": ["Our DFT code projects the states on free atoms' orbitals, made orthogonal by Löwdin's method, and our own script averages over energy, so counts and shares are approximate.", "A shell's centre is the mean energy of the middle 80% of its filled states, over all its element's atoms, and its marks are the means around their 10% and 90% points. Its count includes its share of the bonds, so a formally empty shell has one too.", "Energies are from the Fermi level, and states are counted down to −12 eV, or −17 for Sn 5s and Sn 5p. A shell may have gaps between its marks, so its centre is a mean and needn't be a level. Weight in a distant band can pull a mark far out, and the centre too.", "Densities of states are of both spins, and are converged to about 5%, except beside narrow peaks and in dips. Those at the Fermi level are averaged over about 0.1 eV, so beside a steep edge they take in its tail.", "The rest of the states lies in shells that aren't named, such as most elements' outer s, or in no orbital, as between the atoms. Most metals' empty p shells aren't projected on, so their neighbours' counts and shares take in part of that weight.", "These states are calculated without spin–orbit coupling, which would split Sn 5p."], "structure": {"cell": {"a": 11.172, "b": 4.762, "c": 9.368, "beta": 114.63}, "sites": [["Na", "2a", 0, 0, 0], ["Na", "4i", 0.3188, 0, 0.3744], ["Ag", "4i", 0.4098, 0, 0.7385], ["Sn", "4i", 0.0165, 0, 0.3533], ["Sn", "4i", 0.2535, 0, 0.9048]], "relaxed_in": "r²SCAN", "starting_structure": "a calculated one from the Alexandria database"}, "values": {"filled_shells": {"Ag 4d": {"electrons_per_atom": 9.8, "centre_eV": -4.84, "lower_mark_eV": -5.3, "upper_mark_eV": -4.3}, "Sn 5s": {"electrons_per_atom": 1.5, "centre_eV": -7.34, "lower_mark_eV": -9.3, "upper_mark_eV": -3.1}, "Sn 5p": {"electrons_per_atom": 3.0, "centre_eV": -2.41, "lower_mark_eV": -6.1, "upper_mark_eV": -0.6}}, "states_at_the_fermi_level_per_eV_per_atom": 0.18, "mean_states_per_eV_per_atom_in_ranges_from_the_fermi_level": {"−1.5 to 0 eV": 0.37, "−0.3 to 0 eV": 0.22, "0 to 0.3 eV": 0.16, "0 to 1.5 eV": 0.27}, "shares_at_the_fermi_level_percent": {"Sn 5p": 76, "Sn 5s": 8, "Ag 4d": 4, "the rest": 12}, "states_at_the_fermi_level_per_eV_per_atom_of_its_element": {"Ag 4d": 0.032, "Sn 5s": 0.033, "Sn 5p": 0.3}}, "ground_state": {"method": "r²SCAN", "program": "our DFT code", "energy_above_hull_meV_per_atom": 4, "magnetic_order": "none"}, "notes_on_the_results": {"notes": ["Within 1.5 eV of the Fermi level the density of states, per eV and atom and averaged over about 0.1 eV, is highest (0.55) at −1.30 eV. Within 1.5 eV of the Fermi level it is lowest (0.15) at +0.30 eV."]}, "run_times": {"this_property": ["Our DFT code, r²SCAN single point with density of states (9 atoms, 9×9×9 k-mesh, 16×16×16 k-mesh for the density of states): 1.8 min on 16 vCPUs (Intel Xeon)."]}}